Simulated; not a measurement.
{"formula": "Ti3Pd3Au2", "space_group": "P4/mmm", "property": "relaxed structure and formation energy", "method": {"name": "r²SCAN", "program": "our DFT code", "known_error": "On alloys and other crystals with few anions or none in our tests, it missed measured formation enthalpies by 0.05 eV per atom and volumes by 1.5% on average. Its competing phases and elements may have used any of our builds. Put on one zero, their energies agreed within 0.13 meV per atom in nine of ten, but about one magnetic run in fifty ended in another state."}, "notes": ["A learned potential took the relaxation's first steps, and DFT finished it. No distortion of lower symmetry was looked for, except any that an order of spins or orbitals brings, so the crystal may be unstable against one.", "The values with spin–orbit coupling rest on a further run, with no atom moved and the spins started along c. All the others leave it out. In our tests on six compounds, our DFT code and VASP differed by 0.01 eV per atom on average in the coupling's effect on the formation energy.", "The hull is built from a list of measured and predicted phases of these elements, in the same method. Most of those were relaxed by a learned potential and then loosely by DFT, which in a few left the potential's cell as it was.", "In our tests the cohesive energies of 22 transition metals missed by 0.4 eV per atom on average, and a compound carries its elements' errors in proportion.", "The states at the Fermi level are averaged over about 0.1 eV.", "A label such as Ti1 counts that element's sites, in the structure's order.", "The formation energy is relative to ω-Ti (lower in r²SCAN than its usual form), fcc Pd (ferromagnetic in r²SCAN, unlike the real metal; the moments lower that metal by about 10 meV per Pd atom) and fcc Au.", "Our list of phases has no other structure of this formula, so none was compared.", "r²SCAN can give a metal moments that are too large, or that the real one lacks, and can choose the wrong order."], "caution": "Some of these results are doubtful; see the notes after them.", "values": {"formation_energy_eV_per_atom": -0.573, "energy_above_hull_meV_per_atom": 40, "cohesive_energy_eV_per_atom": 4.72, "band_gap_eV": 0.0, "states_at_fermi_level_per_eV_per_atom": 0.71, "unenhanced_sommerfeld_coefficient_mJ_per_K2_per_mol_of_atoms": 1.67, "density_g_per_cm3": 11.14, "volume_Å3_per_atom": 15.96, "magnetic_order": "antiferromagnetic", "kind_of_order_is_decided_in_this_method": false, "net_moment_μB_per_formula_unit": 0.0, "formation_energy_with_spin_orbit_eV_per_atom": -0.586, "band_gap_with_spin_orbit_eV": 0.0, "states_at_fermi_level_with_spin_orbit_per_eV_per_atom": 0.74, "dimensions_of_bonding": 3, "is_polar": false, "nearest_neighbours_Å": {"Ti–Pd": 2.66, "Pd–Pd": 2.76, "Ti–Au": 2.76}, "neighbours": {"Ti1": "8 Au at 2.76 Å, 2 Pd at 3.01 Å and 4 Ti at 3.33 Å", "Ti2": "8 Pd (4 at 2.66 and 4 at 2.81 Å), 1 Au at 2.80 Å and 5 Ti (1 at 3.06 and 4 at 3.33 Å)", "Pd1": "6 Pd (2 at 2.76 and 4 at 3.33 Å) and 8 Ti at 2.81 Å", "Pd2": "5 Ti (4 at 2.66 and 1 at 3.01 Å), 1 Pd at 2.76 Å and 4 Au at 2.83 Å", "Au": "5 Ti (4 at 2.76 and 1 at 2.80 Å), 4 Pd at 2.83 Å and 1 Au at 2.88 Å"}, "lowest_mixture_of_other_formulas": [{"formula": "TiPdAu", "space_group": "I4mm", "share_of_atoms": 0.45, "formation_energy_eV_per_atom": -0.63, "structure_is_from": "Alexandria"}, {"formula": "Ti2Pd3Au", "space_group": "P4mm", "share_of_atoms": 0.45, "formation_energy_eV_per_atom": -0.646, "structure_is_by_analogy": true}, {"formula": "Ti3Au", "space_group": "Pm-3n", "share_of_atoms": 0.1, "formation_energy_eV_per_atom": -0.387, "structure_is_from": "the Materials Project"}], "energy_above_that_mixture_meV_per_atom": 40}, "structure": {"cell": {"a": 3.326, "c": 11.543}, "sites": [["Ti", "1a", 0, 0, 0], ["Ti", "2h", 0.5, 0.5, 0.3674], ["Pd", "1b", 0, 0, 0.5], ["Pd", "2g", 0, 0, 0.2605], ["Au", "2h", 0.5, 0.5, 0.1248]], "relaxed_in": "r²SCAN", "before_relaxation": {"source": "a calculated one, made by putting other elements into a structure from the Materials Project or the Crystallography Open Database and relaxing it with the learned potential PET-OMat", "space_group": "P4/mmm", "cell": {"a": 3.353, "c": 11.569}, "sites": [["Ti", "1a", 0, 0, 0], ["Ti", "2h", 0.5, 0.5, 0.3674], ["Pd", "1b", 0, 0, 0.5], ["Pd", "2g", 0, 0, 0.2593], ["Au", "2h", 0.5, 0.5, 0.1234]]}}, "notes_on_the_results": {"notes": ["The magnetic order is undecided, since the lowest states are too close to rank with confidence."]}, "run_times": {"relaxation_and_ground_state": ["Our DFT code, r²SCAN single point, 5 runs: from 8 s (8 atoms, 256 k-points, light settings) to 50 s (8 atoms, 726 k-points, spin-polarised) on 4 vCPUs (AMD EPYC), summing to 2.1 min.", "Our DFT code, r²SCAN single point, 6 runs (spin-polarised): from 13 s (16 atoms, 128 k-points, light settings) to 61 s (32 atoms, 64 k-points, light settings) on 16 vCPUs (AMD EPYC), summing to 2.9 min.", "Our DFT code, r²SCAN relaxation, 3 runs (spin-polarised): from 32 s (8 atoms, 968 k-points, 4 steps) to 40 s (16 atoms, 484 k-points, 4 steps) on 16 vCPUs (AMD EPYC), summing to 1.8 min.", "Our DFT code, r²SCAN single point, 2 runs (16 atoms, 128 k-points, spin-polarised, light settings): 59 to 75 s each on 4 vCPUs (AMD EPYC).", "Our DFT code, r²SCAN single point with band energies (16 atoms, 484 k-points, bands at 100 k-points, spin-polarised): 61 s on 16 vCPUs (AMD EPYC).", "Our DFT code, r²SCAN single point with density of states (16 atoms, 98 k-points, 784-point k-mesh for the density of states, spin-polarised): 24 s on 16 vCPUs (AMD EPYC).", "Our DFT code, r²SCAN+SOC single point with density of states (16 atoms, 98 k-points, 784-point k-mesh for the density of states): 84 s on 16 vCPUs (AMD EPYC).", "Together these used 2.3 vCPU-hours."]}}